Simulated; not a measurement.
{"formula": "CsK2InBr4", "space_group": "P2/m", "property": "refractive index and optical absorption", "method": {"name": "r²SCAN+rVV10 by independent particles, moved to HSE06's gap, without excitons, local fields, phonons or spin–orbit coupling", "program": "dft", "known_error": "In our tests on 54 crystals with direct gaps over 1.2 eV, it missed the refractive index measured below the gap by 3% on average, while Abbe numbers were about a quarter too high, and absorption near the edge was often only half the measured."}, "notes": ["The onsets share the error of HSE06's gap. In our tests on 31 oxides and halides of Zn, Cd, Ga, In, Ge, Sn or Sb, HSE06's gap was nearly always narrower than the measured one, by 0.55 eV on average.", "Coordinates of k are in the reciprocal axes of the conventional cell.", "The remaining notes are on the crystal's structure and ground state.", "The gap of a halide in r²SCAN+rVV10 is typically 25 to 35% too narrow, by our tests."], "structure": {"cell": {"a": 8.16, "b": 4.717, "c": 8.346, "beta": 109.01}, "sites": [["Cs", "1a", 0, 0, 0], ["K", "1f", 0, 0.5, 0.5], ["K", "1g", 0.5, 0, 0.5], ["In", "1e", 0.5, 0.5, 0], ["Br", "2m", 0.2577, 0, 0.7377], ["Br", "2n", 0.2697, 0.5, 0.2711]], "relaxed_in": "r²SCAN+rVV10", "starting_structure": "a calculated one from the Alexandria database"}, "values": {"refractive_index_at_long_wavelengths": 1.79, "electronic_permittivity": 3.19, "refractive_index_at_589_nm": 1.84, "refractive_index_at_589_nm_by_polarisation": {"nearly perpendicular to the bc plane": 1.84, "along b": 1.84, "at 7° from c": 1.85}, "birefringence_at_long_wavelengths": 0.018, "birefringence_at_589_nm": 0.018, "abbe_number": 19, "onset_of_direct_absorption_at_1_per_μm_eV": 4.08, "onset_above_band_gap_eV": 0.14, "onset_of_direct_absorption_at_10_per_μm_eV": 4.43, "direct_absorption_at_589_nm_per_μm": 0, "efficiency_of_an_ideal_solar_cell_0.5_μm_thick_by_direct_absorption_percent": 0.0}, "ground_state": {"method": "r²SCAN+rVV10", "program": "dft", "energy_above_hull_meV_per_atom": 53, "magnetic_order": "none"}, "notes_on_the_results": {"notes": ["Every transition is moved up by 0.54 eV, which makes the least direct gap 4.05 eV, as in HSE06. The band gap in HSE06 is 3.94 eV, and without phonons nothing is absorbed between the two.", "The transition across r²SCAN+rVV10's least direct gap, at the zone-boundary point k = (0.5, 0, 0), is allowed: its Kane energy 2|p|²/m is 1.30 eV, as a mean over polarisations.", "Some polarisation reaches 1 per μm at 4.05 eV, and at 4.39 eV all of them do, a spread of 0.34 eV. The first polarisation lies nearly perpendicular to the bc plane and the last along b, 90° apart.", "Up to 11 eV, the mean ε₂, smoothed by 0.1 eV, has peaks of 2.8 at 4.9 eV, 4.0 at 6.0 eV and 3.2 at 9.9 eV."]}, "run_times": {"this_property": ["HSE06 single point with band energies (8 atoms, 16 k-points, bands at 3 k-points): 10 s on 16 vCPUs (Intel Xeon).", "r²SCAN+rVV10 single point with independent-particle optics (8 atoms, 54 k-points, 86 bands, k·p interpolation between the k-points): 45 s on 4 vCPUs (Intel Xeon).", "r²SCAN+rVV10 single point with independent-particle optics (8 atoms, 54 k-points, 1 k-point for the optics, 24 empty bands): 48 s on 4 vCPUs (Intel Xeon).", "Together these used 8.9 vCPU-minutes."]}}